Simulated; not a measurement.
{"formula": "SrGdF5", "space_group": "C2/c", "property": "refractive index and optical absorption", "method": {"name": "r²SCAN by independent particles, moved to HSE06's gap, without excitons, local fields, phonons or spin–orbit coupling", "program": "dft", "known_error": "We have no test on magnets, and in our tests on 54 other crystals with direct gaps over 1.2 eV, it missed the refractive index measured below the gap by 3% on average."}, "notes": ["In a magnet one shift for all transitions is crude, and those within an ion's own shell, which colour many such crystals, are missing. r²SCAN misplaces the f levels of Gd, so the transitions from or to them are unreliable.", "The onsets rest on HSE06's gap, which is too narrow in such halides, and leave out excitons, which lower a real edge and so take back part of that error. In our tests on five, that gap lay from 1.5 eV under the measured edge of absorption to 0.3 above it.", "The remaining notes are on the crystal's structure and ground state.", "The gap of a halide in r²SCAN is typically 25 to 35% too narrow, by our tests.", "r²SCAN can choose the wrong magnetic order, or give one to a crystal that really has none."], "caution": "The crystal's structure or ground state is in some doubt; see the notes after the results.", "values": {"refractive_index_at_long_wavelengths": 1.51, "electronic_permittivity": 2.29, "refractive_index_at_589_nm": 1.52, "refractive_index_at_589_nm_by_polarisation": {"at 40° from a": 1.51, "along b": 1.53, "at 43° from c": 1.53}, "birefringence_at_long_wavelengths": 0.02, "birefringence_at_589_nm": 0.02, "abbe_number": 120, "onset_of_direct_absorption_at_1_per_μm_eV": 9.39, "onset_above_band_gap_eV": 0.12, "onset_of_direct_absorption_at_10_per_μm_eV": 10.07, "direct_absorption_at_589_nm_per_μm": 0, "efficiency_of_an_ideal_solar_cell_0.5_μm_thick_by_direct_absorption_percent": 0.0}, "structure": {"cell": {"a": 4.321, "b": 15.826, "c": 5.734, "beta": 93.15}, "sites": [["Sr", "4e", 0, 0.1779, 0.25], ["Gd", "4e", 0, 0.4233, 0.25], ["F", "4e", 0, 0.8732, 0.25], ["F", "8f", 0.0073, 0.3091, -0.002], ["F", "8f", 0.2381, 0.4602, 0.6053]], "relaxed_in": "r²SCAN", "starting_structure": "a calculated one, made by putting other elements into a structure from the Materials Project or the Crystallography Open Database and relaxing it with the learned potential PET-OMat"}, "ground_state": {"method": "r²SCAN", "program": "dft", "energy_above_hull_meV_per_atom": 11, "magnetic_order": "antiferromagnetic", "kind_of_order_is_decided_in_this_method": false}, "notes_on_the_results": {"notes": ["Every transition is moved up by 2.79 eV, which makes the least direct gap 9.27 eV, as in HSE06. That is also its band gap.", "The transition across r²SCAN's least direct gap, at Γ, is forbidden or nearly so: its Kane energy 2|p|²/m is under 0.01 eV. The first transition at that point whose mean Kane energy is 1 eV or more lies 1.41 eV higher.", "The polarisations' onsets lie close together: their spread, from where one reaches 1 per μm to where all do, is 0.06 eV.", "Up to 16 eV, the mean ε₂, smoothed by 0.1 eV, has peaks of 0.41 at 10.2 eV, 0.74 at 10.9 eV and 4.1 at 14.4 eV.", "The remaining notes are on the crystal's structure and ground state.", "The magnetic order is undecided, since the lowest states are too close to rank with confidence.", "The gap depends on the order: in r²SCAN and on the same k-points, another state, with a net moment of 7.0 μB per formula unit, has a gap that is 0.09 eV narrower."]}, "run_times": {"this_property": ["HSE06 single point with band energies (14 atoms, 36 k-points, bands at 4 k-points, spin-polarised): 1.7 min on 16 vCPUs (Intel Xeon).", "r²SCAN single point with independent-particle optics (14 atoms, 216 k-points, 108-point k-mesh for the optics, 143 bands, k·p interpolation between the k-points, spin-polarised): 82 s on 16 vCPUs (Intel Xeon).", "r²SCAN single point with independent-particle optics (14 atoms, 216 k-points, 1 k-point for the optics, 64 empty bands, spin-polarised): 83 s on 16 vCPUs (Intel Xeon).", "Together these used 71 vCPU-minutes."]}}